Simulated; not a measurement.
{"formula": "ScTiSbO6", "space_group": "P-31c", "property": "surface energy and band edges", "of": {"face": "(0 0 0 1)", "termination": "half a plane of Sc, with 3 O at 1.22 Å beneath it as cut"}, "method": {"name": "r²SCAN on a slab, with HSE06 for the band edges that are marked so", "program": "dft", "known_error": "In our tests on ten faces, ionisation energies were on average 0.4 eV off in HSE06 and 0.8 in r²SCAN, and up to 1.1 and 1.7 too low (MgO), and seven faces' affinities 0.3 and 0.4 eV off on average, and up to 0.9 and 1.2; the surface energy is untested."}, "notes": ["The cut leaves half of one plane on each side, and a face that ends in a whole plane can have very different values.", "The cut breaks 13.3 Sc–O (2.15 Å) bonds per nm², for the two new faces together.", "The slab is bare and stoichiometric. A learned potential (PET-OMat) chose its cut and starting positions, from which r²SCAN relaxed it, with its middle held. A reconstruction may have been missed.", "The values leave out spin–orbit coupling.", "The remaining notes are on the crystal's structure and ground state.", "In a wide-gap oxide of Ti, V, Nb, Ta, Mo or W, the gap in r²SCAN is typically 0 to 15% below the measured edge of absorption, by our tests."], "caution": "Some of these results are doubtful; see the notes after them.", "structure": {"cell": {"a": 5.103, "c": 9.12}, "sites": [["Sc", "2b", 0, 0, 0], ["Ti", "2c", "1/3", "2/3", 0.25], ["Sb", "2d", "2/3", "1/3", 0.25], ["O", "12i", 0.0025, 0.3497, 0.1334]], "relaxed_in": "r²SCAN", "starting_structure": "a calculated one from the Alexandria database", "slab": {"atoms": 108, "thickness_A": 27.4, "surface_cell": {"a": 5.1, "b": 8.84, "gamma": 90.0}}}, "values": {"surface_energy_J_per_m2": 0.98, "ionisation_energy_eV": 8.62, "electron_affinity_eV": 5.42, "ionisation_energy_hse06_eV": 9.49, "electron_affinity_hse06_eV": 5.06, "gap_at_face_eV": 3.19, "tensile_surface_stress_averaged_over_directions_N_per_m": -5.8, "outer_atoms_move_out_from_slab_middle_A": {"Sc": -1.54}}, "ground_state": {"method": "r²SCAN", "program": "dft", "energy_above_hull_meV_per_atom": 58, "magnetic_order": "none"}, "notes_on_the_results": {"notes": ["Relaxing moves Sc atoms by up to 1.5 Å, so the values are of a face that has rearranged, and may no longer end as it was cut."]}, "run_times": {"this_property": ["The learned potential PET-OMat, first guess at the structure, which DFT may not use (18 atoms): 10 s on 4 vCPUs (Intel Xeon).", "The learned potential PET-OMat, screening and relaxations of candidate slabs, 3 runs (at most 128 atoms): from 85 s (1 face) to 11 min (14 faces) on 16 vCPUs (AMD EPYC), summing to 14 min.", "r²SCAN relaxation in a fixed cell, 6 runs (cell with vacuum): from 24 s (72 atoms, 8 k-points, 7 steps) to 76 s (108 atoms, 8 k-points, 5 steps) on 16 vCPUs, summing to 3.7 min.", "r²SCAN single point, 10 runs: from 11 s (36 atoms, 36 k-points) to 2.1 min (108 atoms, 12 k-points, cell with vacuum) on 16 vCPUs, summing to 5.3 min.", "r²SCAN single point, 2 runs (18 atoms): 26 s (64 k-points) and 41 s (90 k-points) on 4 vCPUs (Intel Xeon).", "r²SCAN single point with band energies, 3 runs (108 atoms, cell with vacuum): from 77 s (8 k-points, bands at 22 k-points) to 3.0 min (9 k-points, bands at 14 k-points) on 16 vCPUs, summing to 7.2 min.", "r²SCAN single point with band energies, 2 runs (18 atoms, bands at 1 k-point): 7 s (48 k-points) and 8 s (32 k-points) on 4 vCPUs (Intel Xeon).", "HSE06 single point with band energies (18 atoms, 32 k-points, bands at 1 k-point): 12 s on 16 vCPUs (AMD EPYC).", "HSE06 single point, 3 runs (72 atoms, cell with vacuum): from 53 s (4 k-points) to 57 s (3 k-points) on 16 vCPUs (AMD EPYC), summing to 2.7 min.", "Together these used 9.1 vCPU-hours.", "These runs were for 3 cuts of its faces together."]}}